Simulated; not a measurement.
{"formula": "BaTiO3", "space_group": "P4mm", "property": "relaxed structure and ground state", "method": {"name": "PBEsol", "program": "dft", "in_general": "The crystal is relaxed with density functional theory in a plane-wave PAW code, using PBEsol, a GGA functional, with spin. DFT starts from a learned potential's guess (PET-MAD or PET-OMat) where that lies near the starting structure, and from the starting structure too where the guess goes far. A few collinear magnetic orders are tried wherever a moment survives, and the relaxation keeps the starting symmetry unless such an order lowers it. All this is at 0 K, for perfectly ordered crystals, without zero-point energy, spin–orbit coupling, a Hubbard U or long-range dispersion forces."}, "values": {"volume_Å3_per_atom": 12.66, "density_g_per_cm3": 6.12, "formation_energy_eV_per_atom": -3.221, "band_gap_eV": 1.85, "least_direct_gap_eV": 2.22, "magnetic_order": "none"}, "structure": {"cell": {"a": 3.956, "c": 4.044}, "sites": [["Ba", "1a", 0, 0, 0], ["Ti", "1b", 0.5, 0.5, 0.4848], ["O", "1b", 0.5, 0.5, 0.0298], ["O", "2c", 0.5, 0, 0.519]], "relaxed_in": "PBEsol", "starting_structure": "a measured one from the Crystallography Open Database", "before_relaxation": {"space_group": "P4mm", "cell": {"a": 3.99, "c": 4.023}, "sites": [["Ba", "1a", 0, 0, 0], ["Ti", "1b", 0.5, 0.5, 0.478], ["O", "1b", 0.5, 0.5, 0.021], ["O", "2c", 0.5, 0, 0.512]]}}, "measured": ["Measured at 298 K: a = 3.990 Å and c = 4.023 Å (Aimi et al., Journal of the Ceramic Society of Japan, 2020; COD 1559964). The relaxed volume is 1.2% smaller. In the measured cell, the relaxed fractional coordinates put every atom within 0.03 Å of its measured place."], "notes_on_the_results": {"notes": ["Relaxed BaTiO₃: space group P4mm, 5 atoms in the primitive cell, 12.66 Å³ per atom, 6.12 g/cm³", "Neighbours: Ba has 12 O (4 at 2.77, 4 at 2.80 and 4 at 2.88 Å) [BaO₁₂ cuboctahedron]. Ti has 6 O (1 at 1.84, 4 at 1.98 and 1 at 2.20 Å) [TiO₆ octahedron, uneven bonds, angles 86 to 94°]. O1 has 2 Ti at 1.84 and 2.20 Å (180° apart) and 4 Ba at 2.80 Å. O2 has 2 Ti at 1.98 Å (172° apart) and 4 Ba (2 at 2.77 and 2 at 2.88 Å). The shortest Ba–Ti distance is 3.42 Å, Ba–Ba 3.96 Å and Ti–Ti 3.96 Å.", "Formation energy: −3.221 eV per atom, from bcc Ba (space group Im-3m), ω-Ti (space group P6/mmm; PBEsol puts this form 14 meV per atom lower than hcp Ti) and O₂ molecules.", "Magnetism: no moments survive from a start with parallel spins.", "Band gap (PBEsol): 1.85 eV, indirect, from A to Γ. The least direct gap is 2.22 eV, at Γ."]}, "run_times": {"this_calculation": ["PBEsol single point (5 atoms, 128 k-points, spin-polarised): 3 s on 4 vCPUs (AMD EPYC).", "PBEsol relaxation, 3 runs (5 atoms): from 4 s (128 k-points, 5 steps) to 11 s (588 k-points, 6 steps) on 4 vCPUs (AMD EPYC), summing to 22 s.", "PBEsol single point with band energies, 4 runs (5 atoms, 128 k-points): from 1 s (bands at 5 k-points) to 5 s (bands at 109 k-points) on 4 vCPUs, summing to 11 s.", "Together these used 2.4 vCPU-minutes."]}}